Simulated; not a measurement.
{"title": "A matched pair for the selective deposition of HfO₂: Hf(NMe₂)₄, with aniline as the inhibitor, on RuO₂(110) and on HfO₂", "precursor": "Hf(NMe₂)₄ [tetrakis(dimethylamido)hafnium]", "inhibitor": "aniline", "co-reactant": "H₂O [water]", "series": ["Selective deposition: Hf(NMe₂)₄ [tetrakis(dimethylamido)hafnium], after aniline, on two surfaces. The first is each member in turn, and the second is amorphous HfO₂ with 6.7 OH per nm²"], "method": "Plane-wave PAW DFT, on periodic slabs. Learned potentials quenched any glass and proposed the poses and paths, and r²SCAN+rVV10 refined the lowest, so it gives the structures, bond lengths and charges. The other functionals' energies are single points on those structures, with hybrids only where the slab has a gap. A lower pose or path may exist, and only a few sorts of first reaction were searched. On a layer those were up to three sorts at what is left of the surface, and one attack on the inhibitor.", "known_errors": "Such calculations failed our test of whether they predict a measured selectivity. A kinetic rule, which we fixed beforehand, turned their energies into a call of growth on one surface, on the other, or with no selectivity. It was right for 22 of 50 published cases (44%), where always saying “no selectivity” is right for 25. Of the 25 selective cases it got 6 and had 3 backwards, and it called 9 of the other 25 selective. Where all the functionals agreed it was right for 19 of 38. On 24 further cases it got 11, as does that same guess. This tests the slabs, the energies and that rule together, and says nothing of any one energy's accuracy. The simpler comparisons of rates that are given here weren't tested themselves, and neither they nor the methods' agreement should be read as a forecast of whether or where a film grows. Each surface is one small, ideal patch, which is taken to stay as it is. A rate is that of the most reactive site that was found, however scarce, so a face with few such sites can seem as reactive as one with many. Steps, grain boundaries, dirt, later reactions, the precursor's decomposition in the gas and the growth of nuclei are left out, so a ratio of first steps' rates isn't a film's selectivity. This method's transition states missed our check against measurements: r²SCAN+rVV10 put 18 of 19, mostly of small molecules on silicon and metals, lower against the gas than experiments do, and was off by 0.38 eV on average (76% of their mean size, or 3.7 decades in a rate at 250 °C), and rev-vdW-DF2 by 0.30 eV (59%). A second check judged r²SCAN+rVV10's mean errors by pass marks that we fixed beforehand. Its measurements are mostly of small molecules, and its desorptions mostly of weakly bound ones, near 200 K. The 55 free-energy barriers to desorption from metals were 22% off, mostly too high, which passes, but is no better than guessing one value for all (rev-vdW-DF2 was 30% off, mostly too low, and misses). Without Au and Ag r²SCAN+rVV10's error is 32%, which would miss. The 31 on bare oxides and graphite were 18% off, which passes (rev-vdW-DF2 was 29% off, and misses). The 20 prefactors of desorption were 1.5 decades off, mostly too high, which only just passes, but is no better than guessing one value for all. The 16 free-energy barriers to a first reaction on metals were 26% off, mostly too low, which misses (rev-vdW-DF2 was 26% off, mostly too low, and misses). The 14 free-energy barriers to a layer's decomposition on metals were 51% off, mostly too high, which misses, and is no better than guessing one value for all (rev-vdW-DF2 was 50% off, and misses). The worst was four times too high, in a perfect layer that left its fragments no free site, and 3 more layers gave no value. The 10 chances that a precursor reacts at a collision were 4.2 decades off, too high in 8, which misses, and is no better than guessing one value for all (rev-vdW-DF2 was 4.0 decades off, too high in 8, and misses). About half of those references are our estimates from the dose that saturates a face, whereas the calculation is for its best site. The 12 chances that H₂ or CH₄ reacts at a collision with a metal were 1.6 decades off, too high in 12, which passes (rev-vdW-DF2 was 1.0 decades off, too high in 10, and passes). The 43 full layers' densities were 27% off, which misses. On metals the outcome was right for 42 of 43 molecules that react on heating, and 18 of 27 that leave whole, which misses. Another 5 of its slowest cases hadn't ended. No rate was checked for a precursor of Mo, Ru or Hf, on a native oxide, or for any precursor on a layer.", "definitions": "Energies are electronic ones, in eV, with no zero-point term. A binding energy, a top and a reaction energy count from the surface and the molecule apart, and are negative where they lie lower. A reaction's top is its highest saddle, or what stands in for one, and its products may lie higher still. Its barrier is that top above the whole molecule's bound state, as it's given. No barrier was searched between that state and the gas or a path's start, so the desorption barrier is taken as the binding's size. A reaction's values are those of the site where its path was followed, and its product may lie lower at another. A table of the fastest reaction's rates takes each method's own fastest at each temperature. But on a layer each reaction's way in from the gas was followed too, and gives the top where it's the harder step. A layer's loss counts from the intact layer, with any co-reactant apart. It's that of one of the better-held molecules, so a weaker one may go sooner, and the last ones later. A method that has no value for it is given r²SCAN+rVV10's in the fates. Those and the uptakes are a freshly dosed layer's, before any co-reactant. A star marks what is bound to the surface, and ·H a molecule or ligand that has taken up a hydrogen.", "rates": {"about": "Rates are by transition-state theory, from each named method's energies on r²SCAN+rVV10's structures, with a value for each temperature. The spread is the range of the methods' logarithms. rev-vdW-DF2 and optB88-vdW are close kin, so their agreement shows little. Gases are ideal, with their translation, rigid rotation, symmetry number and spin. Calculated vibrations are r²SCAN+rVV10's harmonic ones, of the whole molecule and of the surface's light atoms that it engages. A small imaginary one counts as real, and any under 50 cm⁻¹ is raised to that. Estimated vibrations come from a rule of ours, which turns a gas's rigid motions into soft vibrations and is fitted to calculated ones, so their prefactors are only typical ones. On 919 calculated states, most of them outside that fit, it misses the free energy's thermal part by 12% on average (about 13-fold in a rate at 280 °C), and by far more with bulky ligands, so it's shifted to match a like calculated state where there is one. For a bulky precursor that is bonded or reacting on an insulator's layer, that shift instead comes from fits of ours to how tightly its structure is held, made on about 4,000 calculated states. With each face left out in turn, they miss those states' thermal part by 5% on average (about threefold in a rate at 250 °C). They're less sure in the most crowded states, and at a top that is no saddle. On a conductor's layer the same fits are used, and are less sure, since they were made on insulators. They're corrected there by half of their mean miss on the clean face, for that precursor or else for others. Every site is taken to cover 0.2 nm², to match the calculated one, to ignore its neighbours and to trap each molecule that strikes it while it's empty. Desorption follows from that by detailed balance. “At once” marks a constant over kT/h, about 10¹³ s⁻¹, where this theory fails and no spread is given. A reaction's rate is how fast an unreacted site is converted for good, if that were its only reaction. A product can fall back until its by-product leaves, or until a further step uses it up, which is assumed to take a second. Only the time that a site spends unreacted is counted, so a rate can exceed that step's. A reaction with no barrier, whose product lies below the bound molecule, is taken straight from the gas, with no wait as that molecule, so its rate is an upper limit. A layer's group that leaves as a molecule counts as lost only once it's in the gas. The rate includes the wait for a molecule, so it can't exceed the collisions, and methods that all reach that limit may still differ on the barrier. Tunnelling, other conformers and a weakly bound molecule's free gliding are left out, so the spread isn't the whole error. These are single steps on an ideal face, and not rates of growth.", "celsius": [150, 250, 350], "pressures_Pa": {"inhibitor": 100, "co-reactant": 100}}, "surfaces": {"RuO₂(110)": {"is": "bare RuO₂(110)", "note": "This slab's lowest state is magnetic in r²SCAN+rVV10, and more weakly so in RPBE, which wasn't checked against a measurement.", "work_function_eV": {"r²SCAN+rVV10": 5.67}}, "HfO₂": {"is": "amorphous HfO₂ with 6.7 OH per nm²", "note": "This is one patch of 1.2 nm² of one glass, whose sites differ from each other and from other patches'.", "slab's_band_edges_from_the_vacuum_eV": {"r²SCAN+rVV10": {"highest_filled": -5.69, "lowest_empty": -1.4}, "HSE06-D3(BJ)": {"highest_filled": -6.39, "lowest_empty": -1.07}}}}, "precursor_on_the_clean_surfaces": {"RuO₂(110)": {"cell": "1.18 nm², 108 atoms before the gas, 3×3 k-points and 540 eV", "whole_molecule": {"held_by": "3 bonds between its Hf and the face's O and 2 bonds between its N and the face's Ru", "shortest_distances_Å": {"its Hf to the face's O": 2.08, "its N to the face's Ru": 2.15}, "its_most_stretched_bond": "Hf–N, by 18%", "bader_charge_of_the_bound_molecule_e": 1.17, "binding_energy_eV": {"r²SCAN+rVV10": -4.79, "rev-vdW-DF2": -4.06, "optB88-vdW": -4.43, "spread": "0.73 eV (15%)"}, "vibrations": "calculated", "desorption": {"log10_rate_constant_per_second": {"r²SCAN+rVV10": [-31.1, -20.5, -13.4], "rev-vdW-DF2": [-22.5, -13.5, -7.5], "optB88-vdW": [-26.8, -17.1, -10.5], "spread": [8.6, 7.0, 5.9]}}}, "fastest_reaction_by_r²SCAN+rVV10_at_250_C": {"equation": "Hf(NMe₂)₄ → Hf(NMe₂)₃* + NMe₂*", "doubts": ["Some of these results are doubtful; see the notes after them."], "sort": "scission of its Hf–NMe₂ bond", "bader_charge_of_the_gas's_atoms_at_its_end_e": 1.06, "reaction_energy_eV": {"r²SCAN+rVV10": -6.48, "rev-vdW-DF2": -5.83, "optB88-vdW": -6.18, "spread": "0.65 eV (10%)"}, "vibrations": "calculated", "notes_on_the_results": {"doubts": ["No barrier was found on the path to its product, so its rate is an upper limit.", "Its reaction energy is that of a lower form of the product, to which no way was calculated."]}}, "other_reactions": [{"equation": "Hf(NMe₂)₄ → C₈H₂₃HfN₄* + H*, by C–H scission", "r²SCAN+rVV10": {"reaction_energy_eV": -4.85}, "notes_on_the_results": {"doubts": ["At 250 °C its product mostly falls back."]}}]}, "HfO₂": {"cell": "1.19 nm², 105 atoms before the gas, 1×1 k-points and 540 eV", "doubts": ["Some of these results are doubtful; see the notes after them."], "whole_molecule": {"held_by": "1 bond between its Hf and the face's O, 1 bond between its N and the face's Hf and 1 hydrogen bond between its N and the face's H", "shortest_distances_Å": {"its Hf to the face's O": 2.13, "its N to the face's Hf": 2.33, "its N to the face's H": 1.88}, "its_most_stretched_bond": "Hf–N, by 11%", "bader_charge_of_the_bound_molecule_e": 0.07, "binding_energy_eV": {"r²SCAN+rVV10": -2.19, "rev-vdW-DF2": -1.83, "optB88-vdW": -2.14, "HSE06-D3(BJ)": -2.18, "ωB97M-V": -2.24, "spread": "0.41 eV (19%)"}, "vibrations": "calculated", "desorption": {"log10_rate_constant_per_second": {"r²SCAN+rVV10": [-2.5, 2.2, 5.5], "rev-vdW-DF2": [5.7, 8.3], "optB88-vdW": [-1.9, 2.7, 5.9], "HSE06-D3(BJ)": [2.3, 5.5], "ωB97M-V": [-3.2, 5.0]}}}, "fastest_reaction_by_r²SCAN+rVV10_at_250_C": {"equation": "O–H* + Hf(NMe₂)₄ → O–Hf(NMe₂)₃* + HNMe₂", "doubts": ["Some of these results are doubtful; see the notes after them."], "sort": "exchange of its NMe₂ with the face's O–H", "lengths_at_its_top_Å": {"O–H, parting": 1.1, "Hf–O, forming": 2.56}, "desorption_barrier_of_the_by_product_eV": {"r²SCAN+rVV10": 1.08, "rev-vdW-DF2": 0.94, "optB88-vdW": 1.08, "HSE06-D3(BJ)": 0.92, "ωB97M-V": 1.17, "spread": "0.25 eV (23%)"}, "vibrations": "calculated and estimated", "notes_on_the_results": {"doubts": ["Another proposed path, which might be lower, came to nothing in DFT."]}}, "other_reactions": [{"equation": "Hf(NMe₂)₄ → HfC₈H₂₄N₄(H)*, with what it took from the face in brackets", "no_result": "DFT followed it, but its top, its product or its rate was unsound, so its values are left out. As calculated it wasn't clearly faster than those that are given, though it might be."}, {"equation": "Hf(NMe₂)₄ → Hf(NMe₂)₃* + NMe₂*", "no_result": "DFT followed it, but its top, its product or its rate was unsound, so its values are left out. As calculated it wasn't clearly faster than those that are given, though it might be."}], "notes_on_the_results": {"doubts": ["The face has rearranged under the bound molecule, in that 1 of its Hf–O bonds parted. The binding includes that, and no barrier to it was searched for."]}}}, "inhibitor_on_the_clean_surfaces": {"RuO₂(110)": {"cell": "1.18 nm², 108 atoms before the gas, 3×3 k-points and 540 eV", "whole_molecule": {"held_by": "1 bond between its N and the face's Ru and 1 hydrogen bond between its H and the face's O", "shortest_distances_Å": {"its N to the face's Ru": 2.2, "its H to the face's O": 2.05}, "bader_charge_of_the_bound_molecule_e": 0.3, "binding_energy_eV": {"r²SCAN+rVV10": -2.5, "rev-vdW-DF2": -2.31, "optB88-vdW": -2.47, "spread": "0.19 eV (8%)"}, "vibrations": "calculated", "desorption": {"log10_prefactor_per_second_at_250_C": 18.6, "log10_rate_constant_per_second": {"r²SCAN+rVV10": [-9.6, -4.2, -0.6], "rev-vdW-DF2": [-7.4, 1.0], "optB88-vdW": [-9.4, -4.0, -0.4]}}}, "fastest_reaction_by_r²SCAN+rVV10_at_250_C": {"equation": "aniline → C₆H₆N* + H*, by C–H scission", "doubts": ["Some of these results are doubtful; see the notes after them."], "sort": "scission of one of its C–H bonds", "lengths_at_its_top_Å": {"C–H, parting": 1.4, "H–O, forming": 1.24}, "reaction_energy_eV": {"r²SCAN+rVV10": -2.49, "rev-vdW-DF2": -2.25, "optB88-vdW": -2.36, "spread": "0.24 eV (10%)"}, "vibrations": "calculated and estimated", "log10_prefactor_per_second_at_250_C": 12.8, "notes_on_the_results": {"doubts": ["By r²SCAN+rVV10 at 250 °C its product mostly falls back, so its rate rests on the assumed further step, and would be higher if that is quicker."]}}, "other_reactions": [{"equation": "aniline → NHPh* + H*, by N–H scission", "r²SCAN+rVV10": {"reaction_energy_eV": -2.41}, "notes_on_the_results": {"doubts": ["At 250 °C its product mostly falls back."]}}]}, "HfO₂": {"cell": "1.19 nm², 105 atoms before the gas, 1×1 k-points and 540 eV", "whole_molecule": {"held_by": "1 bond between its N and the face's Hf and 1 hydrogen bond between its H and the face's O", "shortest_distances_Å": {"its N to the face's Hf": 2.45, "its H to the face's O": 1.93}, "bader_charge_of_the_bound_molecule_e": 0.05, "binding_energy_eV": {"r²SCAN+rVV10": -1.4, "rev-vdW-DF2": -1.18, "optB88-vdW": -1.42, "HSE06-D3(BJ)": -1.54}, "vibrations": "calculated", "desorption": {"log10_prefactor_per_second_at_250_C": 18.3, "log10_rate_constant_per_second": {"r²SCAN+rVV10": [3.1, 6.0, 8.0], "rev-vdW-DF2": [5.7, 8.1, 9.7], "optB88-vdW": [2.8, 5.8, 7.8], "HSE06-D3(BJ)": [1.4, 4.7, 6.9], "ωB97M-V": [1.9, 5.1, 7.2], "spread": [3.4, 2.8]}}}, "fastest_reaction_by_r²SCAN+rVV10_at_250_C": {"equation": "OH* + aniline → NHPh* + H₂O", "sort": "condensation of its N–H with the face's O–H group", "lengths_at_its_top_Å": {"N–H, parting": 1.44, "H–O, forming": 1.11, "Hf–N, forming": 2.28}, "reaction_energy_with_the_by_product_in_the_gas_eV": {"r²SCAN+rVV10": 0.28, "rev-vdW-DF2": 0.39, "optB88-vdW": 0.29, "HSE06-D3(BJ)": 0.1, "ωB97M-V": 0.25, "spread": "0.29 eV (104%)"}, "desorption_barrier_of_the_by_product_eV": {"r²SCAN+rVV10": 0.63, "rev-vdW-DF2": 0.58, "optB88-vdW": 0.65, "HSE06-D3(BJ)": 0.58, "ωB97M-V": 0.6, "spread": "0.07 eV (11%)"}, "vibrations": "calculated", "log10_prefactor_per_second_at_250_C": 13.2}, "other_reactions": [{"equation": "aniline → aniline*, which only swaps a proton with the face", "doubts": ["Some of these results are doubtful; see the notes after them."], "r²SCAN+rVV10": {"reaction_energy_eV": -1.37}, "notes_on_the_results": {"doubts": ["At 250 °C its product mostly falls back.", "Its saddle is very loose, or another motion's.", "Bonds other than its own changed too, and the energies include that.", "Its product is the whole molecule again, so its energy is no scission's, and its rate is only that of the swap."]}}]}}, "inhibitor_layers": {"RuO₂(110)": {"form": "a layer of C₆H₆N and H from aniline, held by N–Ru and C–Ru bonds (aniline → C₆H₆N* + H*)", "doubts": ["Some of these results are doubtful; see the notes after them."], "molecules_in_the_cell": 2, "height_Å": 3.6, "bonds_to_the_face": {"N–Ru": {"for_each_molecule": 1.0, "mean_Å": 2.03}, "C–Ru": {"for_each_molecule": 1.0, "mean_Å": 2.45}}, "share_of_the_face_hidden_from_above": 0.63, "widest_opening_with_one_missing_Å": 6.6, "face's_protons_left_in_the_cell": {"O–H": 2}, "energy_of_adding_the_first_eV": {"r²SCAN+rVV10": -2.38, "rev-vdW-DF2": -2.24, "optB88-vdW": -2.39, "spread": "0.15 eV (6%)"}, "notes_on_the_results": {"doubts": ["By r²SCAN+rVV10's rates aniline → C₆H₆N* + H* (by scission of one of its C–H bonds) is likelier than this form, but left much more of the face open in the potential's search."]}}, "HfO₂": {"form": "a layer of C₆H₆N from aniline, held by N–Hf bonds, in place of some of the face's OH (aniline + OH* → C₆H₆N* + H₂O)", "molecules_in_the_cell": 5, "molecules_per_nm2": 4.2, "height_Å": 4.2, "bonds_to_the_face": {"N–Hf": {"mean_Å": 2.26}}, "share_of_the_face_hidden_from_above": 0.95, "widest_opening_from_above_Å": 1.2, "widest_opening_with_one_missing_Å": 2.3, "face's_protons_left_in_the_cell": {"O–H": 3}, "energy_of_adding_the_first_eV": {"r²SCAN+rVV10": 0.23, "rev-vdW-DF2": 0.34, "optB88-vdW": 0.24, "HSE06-D3(BJ)": 0.04, "ωB97M-V": 0.19, "spread": "0.30 eV (130%)"}, "loss_by_heat": {"equation": "C₆H₆N* + H* → aniline", "doubts": ["Some of these results are doubtful; see the notes after them."], "reaction_energy_with_the_by_product_in_the_gas_eV": {"r²SCAN+rVV10": 1.11, "rev-vdW-DF2": 0.84, "optB88-vdW": 1.06, "HSE06-D3(BJ)": 1.26, "ωB97M-V": 1.13, "spread": "0.42 eV (38%)"}, "vibrations": "calculated and estimated", "log10_rate_per_molecule_per_second": {"r²SCAN+rVV10": [4.8, 6.9], "rev-vdW-DF2": [6.7, 8.0], "optB88-vdW": [0.9, 4.2, 6.4], "HSE06-D3(BJ)": [0.2, 3.6, 5.9], "ωB97M-V": [0.3, 3.7, 6.0]}, "notes_on_the_results": {"doubts": ["A stretch of its way has no located saddle, and a higher one may lie there.", "Its top has no imaginary vibration among the atoms that were moved, so it's very flat, or needs more of the face to move.", "The layer is crowded, in that its weakest molecule gains 0.5 eV less than a lone one in r²SCAN+rVV10. Any one molecule's loss can relieve that, so a fast loss may only thin the layer."]}}, "loss_by_H₂O": {"equation": "C₆H₆N* + H₂O → aniline + OH*", "doubts": ["Some of these results are doubtful; see the notes after them."], "reaction_energy_with_the_by_product_in_the_gas_eV": {"r²SCAN+rVV10": -0.2, "rev-vdW-DF2": -0.23, "optB88-vdW": -0.03, "HSE06-D3(BJ)": 0.04, "ωB97M-V": -0.04, "spread": "0.27 eV (135%)"}, "vibrations": "calculated", "log10_rate_per_molecule_per_second": {"r²SCAN+rVV10": [4.2, 4.4, 4.0], "rev-vdW-DF2": [3.8, 3.4, 3.1], "optB88-vdW": [4.4, 4.0, 3.7], "HSE06-D3(BJ)": [3.1, 2.7], "ωB97M-V": [3.3, 3.4, 3.1]}, "notes_on_the_results": {"doubts": ["A stretch of its way has no located saddle, and a higher one may lie there.", "One of its bonds parts where no saddle was located, so its saddle is that of another stage.", "The layer is crowded, in that its weakest molecule gains 0.5 eV less than a lone one in r²SCAN+rVV10. Any one molecule's loss can relieve that, so a fast loss may only thin the layer."]}}, "notes_on_the_results": {"doubts": ["At 200 °C, with the inhibitor at 100 Pa and what it gives off at 0.1 Pa, this layer's free energy is about 1.2 eV a cell above that of the clean face, by r²SCAN+rVV10 and a lone molecule's thermal terms. So it would fill only with more of the inhibitor, or less of that gas."]}}}, "precursor_on_a_full_layer": {"RuO₂(110)": {"cell": "1.18 nm², with 136 atoms in the slab and its layer, 2×2 k-points and a cutoff of 540 eV", "not_searched": ["The products of scission of one of its C–H bonds didn't keep their bonds as DFT relaxed them."], "whole_molecule": {"held_by": "no bond or hydrogen bond, going by distances", "shortest_distances_Å": {"its H to the face's Ru": 2.01}, "bader_charge_of_the_bound_molecule_e": 0.14, "binding_energy_eV": {"r²SCAN+rVV10": -1.35, "rev-vdW-DF2": -1.17, "optB88-vdW": -1.56, "spread": "0.39 eV (29%)"}, "vibrations": "estimated", "desorption": {"log10_prefactor_per_second_at_250_C": 20.0, "log10_rate_constant_per_second": {"r²SCAN+rVV10": [5.0, 7.9, 9.8], "rev-vdW-DF2": [7.2, 9.7, 11.3], "optB88-vdW": [2.6, 5.9, 8.2], "spread": [4.6, 3.8, 3.1]}}}, "other_reactions": [{"equation": "[C₆H₆N]* + Hf(NMe₂)₄ → NMe₂* + [C₆H₆N]Hf(NMe₂)₃*, where the inhibitor's group is in square brackets", "r²SCAN+rVV10": {"reaction_energy_eV": -1.63}, "notes_on_the_results": {"doubts": ["At 250 °C its product mostly falls back."]}}]}}, "precursor_on_a_layer_with_one_molecule_missing": {"RuO₂(110)": {"cell": "1.18 nm², with 122 atoms in the slab and its layer, 2×2 k-points and a cutoff of 540 eV", "not_searched": ["No further reaction was searched, since in the learned potential the precursor reacts freely with the face itself."], "whole_molecule": {"held_by": "bonding of its Hf to the face's O and bonding of its N to the face's Ru", "shortest_distances_Å": {"its N to the face's Ru": 2.15, "its Hf to the face's O": 2.02}, "height_of_its_Hf_above_the_undisturbed_layer's_highest_heavy_atom_Å": -1.1, "bader_charge_of_the_bound_molecule_e": 0.73, "binding_energy_eV": {"r²SCAN+rVV10": -3.47, "rev-vdW-DF2": -2.99, "optB88-vdW": -3.41, "spread": "0.48 eV (14%)"}, "vibrations": "estimated", "desorption": {"log10_prefactor_per_second_at_250_C": 24.7, "log10_rate_constant_per_second": {"r²SCAN+rVV10": [-15.2, -7.5], "rev-vdW-DF2": [-9.5], "optB88-vdW": [-14.5, -6.9, -1.9]}}}, "fastest_reaction_by_r²SCAN+rVV10_at_250_C": {"equation": "Hf(NMe₂)₄ → Hf(NMe₂)₃* + NMe₂*", "doubts": ["Some of these results are doubtful; see the notes after them."], "sort": "scission of its Hf–NMe₂ bond", "reaction_energy_eV": {"r²SCAN+rVV10": -3.48, "rev-vdW-DF2": -3.17, "optB88-vdW": -3.61, "spread": "0.44 eV (13%)"}, "vibrations": "estimated", "notes_on_the_results": {"doubts": ["No barrier was found on the path to its product, so its rate is an upper limit.", "That nothing hinders its way from the gas is the learned potential's finding alone."]}}}}, "comparison": {"about": "These are calculated steps on ideal slabs, and no forecast of whether or where a film grows, even where the methods agree. A rule that we built on such steps called 22 of 50 published cases of selective deposition rightly (44%), where always saying “no selectivity” gets 25. What follows comes from the same states as the rates above. The precursor's uptake is how often an empty site gains it for at least a second. Where the bound molecule stays that long, every collision is assumed to count, less any that a calculated saddle before that state turns back. Otherwise it's the collisions times the chance of its likeliest reaction that leaves its central atom there. It has a range where a product can fall back or carry that atom off, or where the whole molecule, if it ignored its neighbours, would fill most sites but leaves within a second, as the further step that uses that state up takes a second or no time. Where r²SCAN+rVV10 has a by-product leave within that second, its calculated exit is the further step, and gives no range. By our own criterion the inhibitor stays where a lone molecule takes the layer's form within 100 s at 100 Pa, and then can't return to the gas within a second. A form that loses an H to a metal, or an acidic one to a bare metallic nitride's N or a metal's adsorbed O (whose hop to the metal is assumed), stays instead unless it's over 0.2 eV uphill in free energy, with that H adsorbed or gone as H₂ at 0.1 Pa, and always where we lack the H's energy. The layer is then taken to be complete, unless heat removes one of its molecules, or takes one over the top of a scission on a metal (other than a β hydrogen's), within a second, which may only thin it, and the precursor then has no rate. Nor has it where a form that wouldn't last crosses such a top, or loses one of two fragments other than H, sooner than it returns to the gas. Otherwise, where no form stays the surface is taken to be clean, though a few molecules may still break there, and where only another form does, whose layer wasn't calculated, the precursor has no rate. A layer is full by our own cut-off on what a further molecule gains, and a missing molecule's site is as it was before the inhibitor came. Further bonds, cross-links and reactions of a molecule's leftover ligands are left out, and only a few sorts of loss were searched. A form that has given off a by-product is assumed not to return, though on a hydroxylated oxide it might, by taking a neighbouring OH's proton.", "the_inhibitor's_fate": {"RuO₂(110)": {"note": "These leave out its decomposition, which has no calculated rate.", "r²SCAN+rVV10": ["stays unless it decomposes", "stays unless it decomposes", "stays unless it decomposes"], "rev-vdW-DF2": ["stays unless it decomposes", "stays unless it decomposes", "doesn't stay"], "optB88-vdW": ["stays unless it decomposes", "stays unless it decomposes", "stays unless it decomposes"]}, "HfO₂": {"r²SCAN+rVV10": ["thins or decomposes", "thins or decomposes", "thins or decomposes"], "rev-vdW-DF2": ["thins or decomposes", "thins or decomposes", "thins or decomposes"], "optB88-vdW": ["thins or decomposes", "thins or decomposes", "thins or decomposes"], "HSE06-D3(BJ)": ["thins or decomposes", "thins or decomposes", "thins or decomposes"], "ωB97M-V": ["reacts too slowly to stay", "thins or decomposes", "thins or decomposes"]}}, "log10_of_the_precursor's_uptake_on_RuO₂(110)_over_that_on_HfO₂": {"without the inhibitor": {"r²SCAN+rVV10": [0.0, 0.0, 0.0], "rev-vdW-DF2": [0.0, 0.0, 0.2], "optB88-vdW": [0.0, 0.0, 0.0], "spread": [0.0, 0.0, 0.2]}}, "at_250_C": {"the inhibitor": "By r²SCAN+rVV10, on RuO₂(110) the inhibitor stays unless it decomposes, and on HfO₂ it thins or decomposes. On RuO₂(110) one more molecule would still lower the free energy, by about 0.3 eV, so a real layer may be denser, and may block better. On RuO₂(110) no rate is given for the layer's loss by heat or H₂O. On HfO₂ heat removes a better-held molecule of the layer in very roughly 10^-5 s (C₆H₆N* + H* → aniline, +1.1 eV). What that leaves can differ from the calculated gap. On HfO₂ H₂O removes a better-held molecule of the layer in very roughly 10^-4 s (C₆H₆N* + H₂O → aniline + OH*, -0.2 eV). What that leaves can differ from the calculated gap.", "without the inhibitor": "By r²SCAN+rVV10, on RuO₂(110) the precursor binds by 4.8 eV and stays, and is assumed to be taken up at every collision, which is an upper limit, as any barrier on its way in is left out. On HfO₂ the precursor is taken up by reacting (O–H* + Hf(NMe₂)₄ → O–Hf(NMe₂)₃* + HNMe₂), at about 10^4 s⁻¹. Its calculated uptake is within tenfold on the two by all 3 methods. It's over 1 s⁻¹ on both by all 3 methods."}}, "run_times": {"about": "Measured hours of all the calculations that this pair draws on, most of which other records share. A card is a GPU.", "programs": ["dft", "dft", "PET-MAD-S 1.6.0", "PET-OMat-S 1.0.0", "simple-dftd3 1.7"], "r²SCAN+rVV10": {"core_hours": 2419.73}, "rev-vdW-DF2": {"core_hours": 144.13}, "optB88-vdW": {"core_hours": 126.63}, "HSE06-D3(BJ)": {"core_hours": 34.07, "card_hours": 0.3}, "ωB97M-V": {"core_hours": 98.83, "card_hours": 0.68}, "searches, and other runs": {"core_hours": 896.53, "card_hours": 0.34}}}